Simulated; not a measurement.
{"formula": "Pt2Ge", "space_group": "I4/mmm", "property": "electric field gradients and quadrupole couplings", "method": {"name": "r²SCAN", "program": "dft", "known_error": "These runs use's own PAW data, which differ from the ground state's."}, "notes": ["The gradients are for atoms at rest. Vzz is the tensor's principal value of largest size. A coupling is the size of eQVzz/h, for the isotope's tabulated quadrupole moment Q (Stone, IAEA, INDC(NDS)-0833, 2021).", "Spin–orbit coupling is left out, which can move the gradients at and beside Pt. In our tests it moved some heavy elements' by next to nothing, and Bi's in Bi₂Se₃ by over half.", "We haven't compared a gradient at Pt with measurement, so the known error doesn't cover it."], "caution": "Some of these results are doubtful; see the notes after them.", "values": {"sites": {"Pt": {"Vzz_1e21_V_per_m2": 14.9, "asymmetry": 0.0, "Vzz_axis": "along c"}, "Ge": {"Vzz_1e21_V_per_m2": -2.72, "asymmetry": 0.0, "isotope": "73Ge", "quadrupole_coupling_size_MHz": 12.9, "highest_NQR_line_MHz": 2.15}}}, "structure": {"cell": {"a": 3.971, "c": 6.32}, "sites": [["Pt", "4d", 0, 0.5, 0.25], ["Ge", "2a", 0, 0, 0]], "relaxed_in": "r²SCAN", "starting_structure": "a calculated one from the Alexandria database"}, "ground_state": {"method": "r²SCAN", "program": "dft", "energy_above_hull_meV_per_atom": 0, "magnetic_order": "none"}, "notes_on_the_results": {"notes": ["By Löwdin's projections in the DFT code, Pt's d orbitals hold 9.02 electrons, and dxy + dx²−y² − (dxz + dyz)/2 − dz² is −0.05, with z along the axis of Vzz. These counts move charge from anions to cations, so they compare only between sites with like neighbours, and to about 0.03 electron. A positive imbalance makes Vzz more positive, but uneven p orbitals, which aren't counted, often outweigh it.", "The gradient at Pt is what is left of large parts that cancel.", "At Ge, a coarser mesh of k-points may change the gradient by up to a quarter, or by 0.04 × 10²¹ V/m² where it is small."]}, "run_times": {"this_property": ["r²SCAN single point with electric field gradients (3 atoms, 28×28×28 k-mesh): 59 s on 4 vCPUs (Intel Xeon).", "r²SCAN single point with electric field gradients on a coarser k-mesh as a check (3 atoms, 8,192 k-points): 50 s on 4 vCPUs (Intel Xeon).", "r²SCAN single point (3 atoms, 17×17×17 k-mesh): 14 s on 4 vCPUs (AMD EPYC).", "Together these used 8.2 vCPU-minutes."]}}